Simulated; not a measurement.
{"formula": "SbPS4", "space_group": "P-1", "property": "point defect", "of": {"defect": "Al on Sb's site", "site": ["Sb", "2i", 0.4142, 0.4834, 0.8418]}, "method": {"name": "HSE06 supercell at one k-point, with the atoms held where r²SCAN+rVV10 left them after a search in PBEsol, and corrected for its size", "program": "VASP 6.6.1, with our DFT code for the band gap and the permittivities, and pydefect 0.10.1 for the correction", "known_error": "This sort of defect wasn't checked systematically, but donors' levels deeper than 0.1 eV were 0.3 eV from measured ones on average, and anion vacancies' 0.5 eV."}, "notes": ["Only the nearest neighbours are listed, so longer bonds may be left out.", "The remaining notes are on the crystal's structure and ground state.", "The gap in r²SCAN+rVV10 is typically 20 to 30% too narrow, by our tests."], "caution": "Some of these results are doubtful; see the notes after them.", "values": {"host_band_gap_eV": 2.75, "stable_charges": [0], "further_charges_may_be_stable": true, "transition_levels": []}, "structure": {"cell": {"a": 6.322, "b": 13.014, "c": 22.477, "alpha": 89.91, "beta": 90.07, "gamma": 93.39}, "sites": [["Sb", "2i", 0.085, 0.4965, 0.3203], ["Sb", "2i", 0.1194, 0.773, 0.0878], ["Sb", "2i", 0.1436, 0.9837, 0.342], ["Sb", "2i", 0.3522, 0.9945, 0.8212], ["Sb", "2i", 0.385, 0.2706, 0.5869], ["Sb", "2i", 0.4142, 0.4834, 0.8418], ["P", "2i", 0.066, 0.4323, 0.1751], ["P", "2i", 0.114, 0.7965, 0.4467], ["P", "2i", 0.1411, 0.023, 0.1287], ["P", "2i", 0.3572, 0.9337, 0.6752], ["P", "2i", 0.3999, 0.2946, 0.9451], ["P", "2i", 0.4267, 0.5197, 0.6295], ["S", "2i", 0.0066, 0.5787, 0.1997], ["S", "2i", 0.0317, 0.76, 0.3612], ["S", "2i", 0.0502, 0.9126, 0.1895], ["S", "2i", 0.1194, 0.9032, 0.8997], ["S", "2i", 0.1548, 0.1983, 0.5022], ["S", "2i", 0.1578, 0.9253, 0.6037], ["S", "2i", 0.189, 0.1911, 0.9845], ["S", "2i", 0.2133, 0.6468, 0.8476], ["S", "2i", 0.2424, 0.6308, 0.6615], ["S", "2i", 0.1953, 0.8671, 0.7469], ["S", "2i", 0.2645, 0.4458, 0.5601], ["S", "2i", 0.2671, 0.4364, 0.943], ["S", "2i", 0.211, 0.3665, 0.2474], ["S", "2i", 0.282, 0.938, 0.4431], ["S", "2i", 0.2838, 0.9471, 0.0599], ["S", "2i", 0.2626, 0.424, 0.1036], ["S", "2i", 0.301, 0.6949, 0.4873], ["S", "2i", 0.2962, 0.4068, 0.3998], ["S", "2i", 0.3539, 0.1345, 0.1595], ["S", "2i", 0.3331, 0.7017, 0.0025], ["S", "2i", 0.3852, 0.1469, 0.348], ["S", "2i", 0.4526, 0.0795, 0.7004], ["S", "2i", 0.4726, 0.2599, 0.8594], ["S", "2i", 0.4906, 0.409, 0.6901]], "relaxed_in": "r²SCAN+rVV10", "starting_structure": "a measured one from the Crystallography Open Database"}, "ground_state": {"method": "r²SCAN+rVV10", "program": "our DFT code", "energy_above_hull_meV_per_atom": 0, "magnetic_order": "none"}, "notes_on_the_results": {"notes": ["Charges from 0 to −2 were calculated, in a supercell of 144 atoms whose images lie 12.6 Å apart. There, at one mean-value k-point, away from Γ, VASP relaxed ten defect structures with PBEsol, and then, with r²SCAN+rVV10, the best at each charge that the defect held. A relaxation stops, often at its first step in the second functional, once it is predicted to gain under 4 meV more in the first or 8 meV in the second, and that gain is counted. One that runs out of steps may have up to 50 meV left. The size correction (after Kumagai and Oba) uses a static permittivity of 7 to 22 by axis. Of three sites it is on the one that is lowest at a charge of −2, by 0.04 and 0.05 eV in PBEsol. Its other charges were started only there, and on another site its levels may differ. Of the six sites that Sb has, only three were calculated.", "VASP then ran HSE06 on one of the defect's structures and on the perfect cell, with the atoms held. Those are the states that were stable in r²SCAN or might become so, and the hybrid hasn't tested any other charge. The valence-band top is the perfect cell's highest level, moved by r²SCAN's step from its k-point to the true top, and the gap of 2.7 eV is HSE06's by our DFT code. These values leave out spin–orbit coupling, which narrows the ground state's gap by 0.04 eV.", "The defect is neutral at every Fermi level, with no level found in the gap. No positive state was found to be stable in the gap. No negative state was found to be stable in the gap.", "Counting from the valence-band top, the study from r²SCAN+rVV10's energies, in the same gap, has no level in the gap.", "At a charge of 0, it has 5 S at 2.29 to 2.47 Å, where Sb had 5 S at 2.52 to 2.98 Å, and lies 0.6 Å off the site.", "No run was made at a positive charge, since the search stops where PBEsol shows no level of the defect's own for more holes, so such a state isn't ruled out.", "HSE06 often makes so wide a gap too narrow, by a few tenths of an eV or, in the widest, by over 2 eV, so levels may lie further from one edge or both than is given, and one just inside the true gap may be missed."]}, "run_times": {"this_property": ["Our DFT code, r²SCAN single point, 2 runs (72 atoms): 3 s (6 k-points) and 3 s (24 k-points) on one H100 GPU.", "Our DFT code, r²SCAN single point with band energies, 3 runs (72 atoms, 6 k-points): from 24 s (bands at 14 k-points) to 55 s (bands at 32 k-points) on 16 vCPUs (AMD EPYC), summing to 2.2 min.", "Our DFT code, r²SCAN single point with band energies (72 atoms, 12 k-points, bands at 4 k-points): 4 s on one H100 GPU.", "Our DFT code, HSE06 single point (72 atoms, 4 k-points): 5.5 min on 32 vCPUs (AMD EPYC).", "Our DFT code, r²SCAN DFPT Γ-point phonons, permittivity and Born charges with their ground state (72 atoms, 8 k-points, further k-points of its own for the field's response): 53 min on 16 vCPUs (Intel Xeon).", "pydefect, finite-size charge corrections, 7 runs: 2 to 4 s each on 4 vCPUs (AMD EPYC), summing to 21 s.", "Its runs, timed or not, include those on the perfect crystal, and the semilocal search for the defect's structures."]}}